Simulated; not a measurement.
{"film": "amorphous In–Ga–Zn oxide (In:Ga:Zn = 3:1:1)", "defect": "one added H", "method": "Plane-wave PAW DFT in VASP 6.6.1, with the potentials In_d, Ga_d_GW, Zn, O and H, at 450 eV, in a periodic amorphous cell of about 72 metal atoms, made self-consistent at the one k-point (¼, ¼, ¼). Each run begins with a rough one in PBEsol, which in a charged cell gives a BRMIX warning, as it starts from neutral atoms. Every run is a single point at a structure that r²SCAN relaxed in our DFT code, in a cell that a learned potential had quenched. A defect's structure is a minimum from a search about one site. It needn't be the lowest there, nor its charge the stable one. The cell has one defect for about 100 O, and a uniform background cancels any charge. Its O are matched to the perfect film's by the least movement, which also names any vacant site, and a distance from the defect is from the nearest of that site and its H. r²SCAN and LAK are meta-GGAs, and HSE06 is a screened hybrid. A shift is a core electron's binding energy, as XPS sees it, less its element's mean in the perfect cell. An initial-state shift has no hole, and is that of the depth of r²SCAN's 1s level, for the metals too. A shift with the hole comes from the cost in total energy of taking an electron from one atom's O 1s, In 3d, Ga 2p or Zn 2p shell and out of the cell, while the valence electrons relax, without spin, and the atoms and the other core electrons are held. That cost less the 1s level's depth is set against its mean over eight O, or two atoms of that metal, drawn at random from the perfect cell, and the difference is added to the initial-state shift. A defect's cell is aligned with the perfect one on the levels of the half of the atoms that lie furthest from the defect. The atoms described are any hydroxyl's O, the nearest metal to any H on metal and, where electrons are trapped, the nearby metal or pair of metals whose spheres gain most s electrons in r²SCAN. Beside an H, those must also match the metals that hold the electrons in our DFT code. If that leaves no O or no metal, the most changed one is added, which is that within 4 Å whose 1s level the defect moves most, up or down. In, Ga and Zn count as bonded to O within 2.65, 2.35 and 2.5 Å, and to H within 2.45, 2.2 and 2.25, and H to O within 1.3.", "film's_making": "The film is modelled by 8 cubic, periodic and stoichiometric cells of 168 atoms, with no surface and no hydrogen of their own. A learned potential cooled each from a melt, at 10 K/ps from 1,900 to 700 K, at no pressure. r²SCAN relaxed the cells to zero pressure, though a cube keeps a shear stress of about 1 GPa, and aged them: it put a vacancy (neutral, and +2) or a proton at each O, or a hydride beside each metal atom, relaxed, undid that and relaxed again, and kept any form that was over 0.04 eV lower with no O–O or metal–metal bond. A wider search can still find lower ones. A sputtered or ALD film isn't made so, and its structure may differ.", "known_errors": "An initial-state shift can have the wrong sign beside a defect: in our first 450 or so defects, r²SCAN's hole added 0.4 to 1.0 eV at a hydroxyl, and took 0.3 to 1.0 eV from a metal with trapped electrons, 0.2 ± 0.1 from a hydride's metal and 0.1 ± 0.2 from an O beside a vacancy. Beside a charged defect that was alone, with no free carriers, the shifts would be roughly 0.2 eV higher for each positive charge and lower for each negative one, which can be 100% of them, and that isn't added. The few drawn atoms leave the zero of the shifts with a hole unsure by about 0.04 eV, or 8% of a shift of 0.5 eV. In five defects' cells, a cutoff of 600 eV or four k-points moved r²SCAN's shifts by at most 0.01 eV, or 2% of their mean size. Between gases, such shifts were within about 5% of those of PySCF with all electrons, though each metal had only two or three gases. No larger cell was tried, and no second code has repeated a film.", "lab_check": "Against hydroxyls' measured O 1s shifts in eight crystalline hydroxides and oxyhydroxides, r²SCAN's were 14% (0.16 eV) off on average, mostly too small, which passes our bar of 25%. LAK's and HSE06's were 12% off. In amorphous InGaZnO₄, ZnGa₂O₄ and ZnAl₂O₄, seven separations of O 1s from a metal's line, less the same in that metal's own oxide, were 92% (0.23 eV) off in r²SCAN, which misses that bar, though the sources themselves scatter by 0.1 to 0.3 eV. The shifts of metal–metal bonds in GaSe and InSe had the right sign and were 33% too small, but are too few for a test. No shift at a vacancy or a hydride was checked.", "series": "XPS shifts: added H atoms in amorphous In–Ga–Zn oxide (In:Ga:Zn = 3:1:1)", "cell": {"name": "cell 8, site 123", "atoms_with_no_defect": "In42 Ga14 Zn14 O98", "side_Å": 12.97, "film's_density_g/cm³": 6.27}, "charge": "−1", "hydrogen_is": "a hydroxyl", "atoms_within_4_Å_of_the_defect_or_described_below,_by_their_numbers_in_this_cell,_xyz_in_Å": "H 168: 0.00 0.00 0.00; O 83: -0.96 -0.05 0.20; O 123: 1.74 0.02 -0.53; In 32: 2.10 -1.50 0.73; In 7: -1.40 -1.49 1.76; In 11: -0.38 1.98 -1.84; In 35: -1.80 1.76 1.21; O 78: -0.29 2.89 0.13; O 94: 0.73 -1.68 2.27; O 125: -0.10 -1.28 -2.63; Ga 52: -1.58 -0.16 -2.69; In 13: 1.74 -0.21 -2.75; O 164: 1.01 -3.10 -0.27; O 145: -1.62 0.40 2.85; O 128: 1.72 1.91 -2.18; O 107: 0.97 1.65 2.96; Ga 46: 0.17 -2.99 -1.90; In 25: 3.17 1.67 -0.68; Zn 63: 1.01 3.12 1.64; O 70: -3.56 1.30 0.14; O 124: -3.06 -1.14 -2.24; O 122: 2.87 2.47 1.26", "about_this_form": ["Its H is bonded as at charge +1, and metals nearby trap the two further electrons. Except in Ga-rich films with no In, such forms nearly always lie over their site's form at +1 in HSE06, even with the Fermi level at the conduction edge.", "The film doesn't go back once this defect is undone, so its changes include a lasting rearrangement."], "atoms": [{"line": "O 1s of atom 83", "is": "a hydroxyl's O", "neighbours_(and_how_many_O_each_metal_has)": "In at 2.17 Å (6 O), In at 2.23 Å (5 O); H at 0.986 Å", "from_the_defect_Å": 0.99, "in_the_perfect_film": "In at 2.10 Å (5 O), In at 2.12 Å (5 O), In at 2.16 Å (6 O)", "moved_from_there_Å": 0.25, "initial-state_shift_in_r²SCAN_eV": 0.24, "of_which_the_change_from_the_perfect_film_eV": 0.99, "shift_with_the_hole_eV": {"r²SCAN": 0.78, "LAK": 0.92, "HSE06": 0.78}}, {"line": "In 3d of atom 11", "is": "a metal with a share of the trapped electrons", "neighbours": "O at 2.13, 2.13 and 2.18 Å; nearest metal Ga at 2.60 Å", "from_the_defect_Å": 2.73, "in_the_perfect_film": "O at 2.04, 2.10, 2.12, 2.19 and 2.29 Å; nearest metal Ga at 3.02 Å", "moved_from_there_Å": 0.9, "s_electrons_gained_in_r²SCAN": 0.16, "initial-state_shift_in_r²SCAN_eV": 0.56, "of_which_the_change_from_the_perfect_film_eV": 0.57, "shift_with_the_hole_eV": {"r²SCAN": 0.15, "LAK": 0.13, "HSE06": 0.1}}], "other_atoms_within_4_Å": {"columns": "the atom (and its neighbours), its distance from the defect in Å, its initial-state shift in r²SCAN, and the change in that from the perfect film, in eV", "rows": ["O 123 (In3, was In4) 1.82 -0.47 -1.36", "In 32 (5 O) 2.68 -0.28 -0.59", "In 7 (6 O) 2.70 -0.48 0.15", "In 35 (5 O) 2.79 0.24 0.23", "O 78 (In3Zn) 2.91 0.66 0.09", "O 94 (In3) 2.92 -0.06 -0.02", "O 125 (InGa2) 2.93 0.15 -0.09", "Ga 52 (3 O, was 4 O) 3.12 0.45 0.83", "In 13 (6 O) 3.26 -0.22 -0.46", "O 164 (InGaZn) 3.27 -0.35 -0.16", "O 145 (In3Zn) 3.30 0.02 0.13", "O 128 (In4) 3.37 -0.47 -0.68", "O 107 (InGaZn) 3.52 -0.05 0.04", "Ga 46 (4 O) 3.55 -0.07 -0.09", "In 25 (5 O) 3.65 -0.35 -0.60", "Zn 63 (4 O) 3.67 0.34 0.21", "O 70 (In3) 3.79 0.10 0.05", "O 124 (In3Ga) 3.95 0.20 0.08", "O 122 (In2GaZn) 3.99 0.45 0.13"]}, "initial-state_shifts_in_r²SCAN_of_the_cell's_97_O_other_than_a_hydroxyl's": {"mean_change_from_the_perfect_film_of_the_11_within_4_Å_eV": -0.16, "greatest_eV": {"here": 0.89, "at_the_same_sites_in_the_perfect_film": 0.95}, "number_over_+0.8_eV": {"here": 1, "at_the_same_sites_in_the_perfect_film": 2}}, "rough_addition_to_the_shifts_beside_the_defect_if_it_were_alone,_with_no_background_or_free_carriers,_as_a_point_charge_in_the_film's_calculated_static_permittivity_eV": -0.19, "mean_seconds_for_one_hole_on_16_vCPUs,_with_the_last_two_starting_from_r²SCAN's_orbitals": {"the start in PBEsol": 304, "r²SCAN": 566, "LAK": 711, "HSE06": 3127}, "run_times": ["r²SCAN ground state, with core levels and field gradients, in VASP, 2 runs (168 to 169 atoms): 690 to 732 s each on 16 vCPUs (AMD EPYC).", "single points with a core hole in r²SCAN, then LAK, then HSE06, in VASP, 2 runs (169 atoms): 4,677 to 4,745 s each on 16 vCPUs (AMD EPYC, Intel Xeon).", "LAK ground state, with core levels and field gradients, in VASP (169 atoms): 659 s on 16 vCPUs (Intel Xeon).", "HSE06 ground state, with core levels and field gradients, in VASP (169 atoms): 3,278 s on 16 vCPUs (AMD EPYC)."]}